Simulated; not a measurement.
{"formula": "Ba2InSn8", "space_group": "P-1", "property": "electric field gradients and quadrupole couplings", "method": {"name": "r²SCAN", "program": "dft", "known_error": "In our tests on 74 crystals, 83 quadrupole couplings of various elements lay typically 10% from the measured ones, and within 25% four times in five, though small ones can be far off."}, "notes": ["The gradients are for atoms at rest. Vzz is the tensor's principal value of largest size. A coupling is the size of eQVzz/h, for the isotope's tabulated quadrupole moment Q (Stone, IAEA, INDC(NDS)-0833, 2021). A site's number counts its element's sites in the structure's order.", "Spin–orbit coupling is left out, which can move the gradients at and beside In and Sn. In our tests it moved some heavy elements' by next to nothing, and Bi's in Bi₂Se₃ by over half.", "The remaining notes are on the crystal's structure and ground state.", "r²SCAN puts grey tin, the reference for Sn, about 0.1 eV per atom too far below white tin, the metal (against the real difference in Mehl et al., arXiv:2010.07168). So a metal's formation energy can be about 0.1 eV too high for each Sn atom, as our fit to measured intermetallics also finds, with a wide scatter. That changes its energy above the hull only where elemental Sn is a competing phase."], "caution": "Some of these results are doubtful; see the notes after them.", "values": {"sites": {"Ba": {"Vzz_1e21_V_per_m2": 4.19, "asymmetry": 0.74, "isotope": "137Ba", "quadrupole_coupling_size_MHz": 23.9, "highest_NQR_line_MHz": 13.0}, "In": {"Vzz_1e21_V_per_m2": -16.5, "asymmetry": 0.41, "Vzz_axis": "at 17° to its shortest bond (to Sn)", "isotope": "115In", "quadrupole_coupling_size_MHz": 309, "highest_NQR_line_MHz": 50.7}, "Sn1": {"Vzz_1e21_V_per_m2": -10.6, "asymmetry": 0.68}, "Sn2": {"Vzz_1e21_V_per_m2": -9.85, "asymmetry": 0.25}, "Sn3": {"Vzz_1e21_V_per_m2": -14.2, "asymmetry": 0.45}, "Sn4": {"Vzz_1e21_V_per_m2": -13.9, "asymmetry": 0.76}}}, "structure": {"cell": {"a": 6.767, "b": 7.006, "c": 9.209, "alpha": 73.05, "beta": 87.05, "gamma": 57.83}, "sites": [["Ba", "2i", 0.2413, 0.1961, 0.6532], ["In", "1a", 0, 0, 0], ["Sn", "2i", 0.0579, 0.1745, 0.2644], ["Sn", "2i", 0.3194, 0.717, 0.5343], ["Sn", "2i", 0.3055, 0.4424, 0.2111], ["Sn", "2i", 0.4852, 0.2325, 0.9661]], "relaxed_in": "r²SCAN", "starting_structure": "a calculated one from the Alexandria database"}, "ground_state": {"method": "r²SCAN", "program": "dft", "energy_above_hull_meV_per_atom": 97, "magnetic_order": "none"}, "notes_on_the_results": {"notes": ["By Löwdin's projections, In's p orbital along the axis of Vzz holds 0.74 electrons, and the two across it 0.60 each on average. These counts move charge from anions to cations, so they compare only between sites with like neighbours, and to about 0.03 electron. In our tests an imbalance of under 0.2 electron followed the gradient poorly.", "At Ba, Sn1, Sn2, Sn3 and Sn4, a coarser mesh of k-points may change the gradient by up to a quarter, or by 0.04 × 10²¹ V/m² where it is small.", "The remaining notes are on the crystal's structure and ground state.", "The crystal's relaxation moved far from the starting structure."]}, "run_times": {"this_property": ["r²SCAN single point with electric field gradients, 2 runs (11 atoms): 24 s (280 k-points) and 44 s (540 k-points) on 16 vCPUs (AMD EPYC).", "r²SCAN single point (11 atoms, 280 k-points): 33 s on 16 vCPUs (AMD EPYC).", "Together these used 27 vCPU-minutes."]}}